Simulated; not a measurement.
{"formula": "MgPdSb", "space_group": "F-43m", "property": "shifts of the vibrations at Γ with pressure", "method": {"name": "harmonic modes at Γ, from force constants by perturbation theory in r²SCAN, in cells with 2% less and more volume, with the shape and atoms relaxed", "program": "The DFT code, with our own scripts for the modes and their slopes", "known_error": "In our only test on a metal, Sb, the slope was nearly twice the measured one, while in 14 insulators without moments, half of 62 measured slopes, all under 10 cm⁻¹ per GPa, were met within 0.4."}, "notes": ["A Grüneisen parameter is −d ln ν/d ln V, and a slope is that times the frequency over the bulk modulus, both at zero pressure and 0 K.", "In our tests, two codes' Grüneisen parameters differed by up to 0.15 for lines above 170 cm⁻¹, and mostly by up to 0.4 for those from 90 to 150, and none under 90 was compared. For a line near 90 cm⁻¹ that pressure softens fast, they were −5.9 and −4.4.", "In our tests on 20 non-magnetic metals in r²SCAN, 1.5 times the k-points along each axis changed the highest line's Grüneisen parameter by 3% or less in 18, and by 10 and 14% in the other two.", "The k-points can move a metal's low modes far: in our tests a denser mesh raised one by half in one metal, and made a large imaginary one real in another.", "The values leave out spin–orbit coupling."], "caution": "Some of these results are doubtful; see the notes after them.", "structure": {"cell": {"a": 6.295}, "sites": [["Mg", "4a", 0, 0, 0], ["Pd", "4c", 0.25, 0.25, 0.25], ["Sb", "4b", 0.5, 0.5, 0.5]], "relaxed_in": "r²SCAN", "starting_structure": "a calculated one from the Materials Project"}, "values": {"highest_mode_slope_cm-1_per_GPa": 5.1, "highest_mode_gruneisen_parameter": 2.07, "least_gruneisen_parameter_of_modes_from_50_cm-1": 2.07, "modes": [{"frequency_cm-1": 147, "symmetry": "T2", "allowed_in": "Raman and infrared", "gruneisen_parameter": 2.4, "slope_cm-1_per_GPa": 4.0, "kinetic_energy_and_motion": "Sb 50%, Pd 49%; stretches Pd–Sb"}, {"frequency_cm-1": 221, "symmetry": "T2", "allowed_in": "Raman and infrared", "gruneisen_parameter": 2.07, "slope_cm-1_per_GPa": 5.1, "kinetic_energy_and_motion": "Mg 89%"}], "bulk_modulus_GPa": 90}, "ground_state": {"method": "r²SCAN", "program": "dft", "energy_above_hull_meV_per_atom": 0, "magnetic_order": "none"}, "notes_on_the_results": {"notes": ["If it's really a metal, free electrons largely hide the infrared lines.", "A separate calculation of its harmonic spectrum, by frozen waves, found no imaginary mode at its own wavevectors."]}, "run_times": {"this_property": ["r²SCAN relaxation in a fixed cell, 3 runs (3 atoms, 15×15×15 k-mesh, 1 step): 11 to 13 s each on 4 vCPUs (AMD EPYC), summing to 36 s.", "r²SCAN DFPT Γ-point phonons with their ground state, 3 runs (3 atoms, 15×15×15 k-mesh): 1.8 to 1.9 min each on 16 vCPUs (AMD EPYC), summing to 5.4 min.", "Together these used 89 vCPU-minutes."]}}